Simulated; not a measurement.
{"formula": "Ta2VTe6", "space_group": "C2/m", "property": "altermagnetism and spin splitting", "method": {"name": "r²SCAN+rVV10", "program": "dft", "known_error": "Its classing of a given order agreed with a second analysis for all 137 antiferromagnets in our tests, so it is as sure as the calculated order and structure."}, "notes": ["The values leave out spin–orbit coupling.", "The remaining notes are on the crystal's structure and ground state.", "r²SCAN+rVV10 can give a metal moments that are too large, or that the real one lacks, and can choose the wrong order."], "caution": "The crystal's structure or ground state is in some doubt; see the notes after the results.", "structure": {"cell": {"a": 14.99, "b": 3.727, "c": 9.431, "beta": 109.83}, "sites": [["Ta", "4i", 0.3489, 0, 0.7008], ["V", "2a", 0, 0, 0], ["Te", "4i", 0.0159, 0, 0.3028], ["Te", "4i", 0.3007, 0, 0.3724], ["Te", "4i", 0.3579, 0, 0.9858]], "relaxed_in": "r²SCAN+rVV10", "starting_structure": "a calculated one from the Open Quantum Materials Database"}, "values": {"is_altermagnet": false, "largest_spin_moment_within_a_sphere_μB": 2.12}, "ground_state": {"method": "r²SCAN+rVV10", "program": "dft", "energy_above_hull_meV_per_atom": 27, "magnetic_order": "antiferromagnetic"}, "notes_on_the_results": {"notes": ["In the calculated order, spins are opposed in all of the V–V pairs at 3.73 Å. The real crystal's pattern can be another.", "It isn't an altermagnet, since a translation takes one spin's atoms to the other's, which makes the two spins' bands the same at every k-point. None of the orders that were searched is one.", "The remaining notes are on the crystal's structure and ground state.", "Against the structure on which the magnetic orders were first compared, the lowest one's relaxation strains the crystal by up to 1.2% and shifts atoms by up to 0.12 Å."]}}